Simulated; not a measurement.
{"formula": "AuIn4S3", "space_group": "Pmmn", "property": "surface energy and work function", "of": {"face": "(0 0 1)", "termination": "2 S, with 2 In at 0.16 Å beneath it as cut"}, "method": {"name": "r²SCAN+rVV10 on a slab", "program": "dft", "known_error": "In our r²SCAN tests, work functions were 0.2 eV too low on average and up to 0.7 (37 faces of 16 crystals), and five elements' mean surface energies within 21% of measurement; compounds' are untested."}, "notes": ["The surface stress is rough: in our test on one face of a metal, it went from 0.8 to 1.9 N/m with the mesh and the thickness.", "The cut breaks 9.2 In–S (2.55 Å) bonds per nm², for the two new faces together.", "The slab is bare and stoichiometric. A learned potential (PET-OMat) chose its cut and starting positions, from which r²SCAN+rVV10 relaxed it. A reconstruction may have been missed, and no other thickness was tried.", "The values leave out spin–orbit coupling."], "values": {"surface_energy_J_per_m2": 0.71, "work_function_eV": 4.53, "tensile_surface_stress_averaged_over_directions_N_per_m": 1.2, "outer_atoms_move_out_from_slab_middle_A": {"S": 0.11}}, "structure": {"origin_choice": 2, "cell": {"a": 5.536, "b": 7.83, "c": 8.949}, "sites": [["Au", "2a", 0.25, 0.25, 0.096], ["In", "2a", 0.25, 0.25, 0.7995], ["In", "2b", 0.25, 0.75, 0.9258], ["In", "4e", 0.25, 0.0537, 0.3513], ["S", "2b", 0.25, 0.75, 0.2447], ["S", "4e", 0.25, 0.5127, 0.6306]], "relaxed_in": "r²SCAN+rVV10", "starting_structure": "a calculated one from the Alexandria database", "slab": {"atoms": 32, "thickness_A": 17.9, "surface_cell": {"a": 5.54, "b": 7.83, "gamma": 90.0}}}, "ground_state": {"method": "r²SCAN+rVV10", "program": "dft", "energy_above_hull_meV_per_atom": 122, "magnetic_order": "none"}, "notes_on_the_results": {"notes": ["Another cut of this face gives 0.74 J/m².", "The remaining notes are on the crystal's structure and ground state.", "The crystal's relaxation began in space group Pmn2_1 with 16 atoms in the primitive cell, and ended within 0.03 Å of the higher symmetry of space group Pmmn."]}, "run_times": {"this_property": ["The learned potential PET-OMat, first guess at the structure, which DFT may not use (16 atoms): 10 s on 4 vCPUs (AMD EPYC).", "The learned potential PET-OMat, screening and relaxations of candidate slabs, 3 runs (at most 112 atoms): from 82 s (1 face) to 7.5 min (12 faces) on 16 vCPUs (AMD EPYC), summing to 11 min.", "r²SCAN+rVV10 relaxation in a fixed cell, 5 runs (cell with vacuum): from 39 s (32 atoms, 25 k-points, 5 steps) to 8.8 min (64 atoms, 20 k-points, 10 steps) on 16 vCPUs (Intel Xeon), summing to 13 min.", "r²SCAN+rVV10 single point, 9 runs: from 28 s (16 atoms, 630 k-points) to 2.8 min (64 atoms, 35 k-points, cell with vacuum) on 16 vCPUs (Intel Xeon), summing to 10 min.", "Together these used 9.0 vCPU-hours.", "These runs were for 5 cuts of its faces together."]}}